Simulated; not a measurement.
{"formula": "CaAmV2O8", "space_group": "I-4m2", "property": "Bader charges", "method": {"name": "r²SCAN, with Bader's analysis of the density", "program": "our DFT code", "known_error": "In our tests on over 100 crystals, our DFT code's and VASP's mean charges of an element differed by 0.01 e in the median, and by about 0.3 e at most, in perchlorates, where our DFT code's match a calculation with all the electrons."}, "notes": ["A Bader charge is not an oxidation state: in a salt it's usually smaller, and in an alloy it also counts how the atoms share the space.", "Our own script averages the atoms' charges, and gives any maximum of the density on a bond between two like atoms of a non-metal or metalloid to those atoms.", "The values leave out spin–orbit coupling.", "The remaining notes are on the crystal's structure and ground state.", "Nearly all the compounds of Am from which the hull is built are copies of like elements' compounds, so a missing competing phase is likelier than usual.", "A partly filled 5f shell has several states in r²SCAN, and a calculation can end in one that is up to 0.1 eV per atom above the lowest, with another gap and another ranking of the magnetic orders. In our tests against measurement, r²SCAN bound trivalent americium too weakly, by about 0.8 eV for each Am atom, and tetravalent by 0.4. So it can make americium divalent where it really isn't.", "r²SCAN puts the filled 5f levels of americium too high and the empty ones too low, so the real gap may be much wider than r²SCAN's, as it was by 1.5 to 2 eV in our tests of three dioxides.", "r²SCAN can choose the wrong magnetic order, or give one to a crystal that really has none."], "caution": "The crystal's structure or ground state is in some doubt; see the notes after the results.", "values": {"mean_charges_e": {"Ca": 1.64, "Am": 2.53, "V": 2.26, "O": -1.09}, "mean_basin_volumes_Å3": {"Ca": 11.1, "Am": 15.1, "V": 7.5, "O": 15.1}}, "structure": {"cell": {"a": 7.177, "c": 6.299}, "sites": [["Ca", "2a", 0, 0, 0], ["Am", "2c", 0, 0.5, 0.25], ["V", "2b", 0, 0, 0.5], ["V", "2d", 0, 0.5, 0.75], ["O", "8i", 0.1871, 0, 0.6682], ["O", "8i", 0.3213, 0, 0.0716]], "relaxed_in": "r²SCAN", "starting_structure": "a guess, made by putting other elements into another crystal's structure, with its cell estimated from like compounds, by learned potentials and a fit to DFT's volumes"}, "ground_state": {"method": "r²SCAN", "program": "our DFT code", "energy_above_hull_meV_per_atom": 8, "magnetic_order": "ferromagnetic"}, "notes_on_the_results": {"notes": ["The remaining notes are on the crystal's structure and ground state.", "The ground state's moments on americium are the spins alone, without the orbital moments that spin–orbit coupling brings. The real moments on americium, and their order, may be quite different, or they may vanish."]}, "run_times": {"this_property": ["Our DFT code, r²SCAN single point with Bader charges (12 atoms, 256 k-points, spin-polarised): 2.1 min on 4 vCPUs (Intel Xeon)."]}}